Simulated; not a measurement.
{"formula": "Ca2Mn12P7", "space_group": "P-6", "property": "electric field gradients and quadrupole couplings", "method": {"name": "r²SCAN", "program": "dft", "known_error": "In our tests on 74 crystals, none a known magnet or with a U, 83 quadrupole couplings lay typically 10% from the measured ones, but small ones can be far off, and in four salts with nearly degenerate d orbitals Fe's Mössbauer splittings were mostly 1.6 to 3 times too large."}, "notes": ["The gradients are for atoms at rest. Vzz is the tensor's principal value of largest size. A coupling is the size of eQVzz/h, for the isotope's tabulated quadrupole moment Q (Stone, IAEA, INDC(NDS)-0833, 2021). A site's number counts its element's sites in the structure's order.", "The gradients are those of the magnetic state, whose order, uneven filling of the orbitals or slight distortion can give a site a gradient or an asymmetry that the structure's symmetry forbids. Where it makes a site's atoms differ, the largest is given. An NQR line leaves out the hyperfine field of that order, which would split it.", "The remaining notes are on the crystal's structure and ground state.", "r²SCAN can give a metal moments that are too large, or that the real one lacks, and can choose the wrong order.", "r²SCAN's large moments on Mn made several metals' volumes over 5% too large in our tests."], "values": {"sites": {"Ca1": {"Vzz_1e21_V_per_m2": 0.32, "asymmetry": 0.0, "isotope": "43Ca", "quadrupole_coupling_size_MHz": 0.317, "highest_NQR_line_MHz": 0.068}, "Ca2": {"Vzz_1e21_V_per_m2": 0.32, "asymmetry": 0.0, "isotope": "43Ca", "quadrupole_coupling_size_MHz": 0.317, "highest_NQR_line_MHz": 0.068}, "Mn1": {"Vzz_1e21_V_per_m2": -4.39, "asymmetry": 0.19, "Vzz_axis": "at right angles to c (towards a neighbouring Mn)", "isotope": "55Mn", "quadrupole_coupling_size_MHz": 35.0, "highest_NQR_line_MHz": 10.4}, "Mn2": {"Vzz_1e21_V_per_m2": -3.32, "asymmetry": 0.7, "Vzz_axis": "at right angles to c (towards a neighbouring Mn)", "isotope": "55Mn", "quadrupole_coupling_size_MHz": 26.5, "highest_NQR_line_MHz": 7.36}, "Mn3": {"Vzz_1e21_V_per_m2": -2.6, "asymmetry": 0.14, "Vzz_axis": "at right angles to c (towards a neighbouring P)", "isotope": "55Mn", "quadrupole_coupling_size_MHz": 20.8, "highest_NQR_line_MHz": 6.21}, "Mn4": {"Vzz_1e21_V_per_m2": -3.39, "asymmetry": 0.5, "Vzz_axis": "at right angles to c", "isotope": "55Mn", "quadrupole_coupling_size_MHz": 27.0, "highest_NQR_line_MHz": 7.76}, "P1": {"Vzz_1e21_V_per_m2": 3.6, "asymmetry": 0.0}, "P2": {"Vzz_1e21_V_per_m2": -1.11, "asymmetry": 0.16}, "P3": {"Vzz_1e21_V_per_m2": 1.09, "asymmetry": 0.36}}}, "structure": {"cell": {"a": 9.575, "c": 3.826}, "sites": [["Ca", "1a", 0, 0, 0], ["Ca", "1d", "1/3", "2/3", 0.5], ["Mn", "3j", 0.091, 0.3806, 0], ["Mn", "3j", 0.3872, 0.215, 0], ["Mn", "3k", 0.0524, 0.7654, 0.5], ["Mn", "3k", 0.5403, 0.1057, 0.5], ["P", "1e", "2/3", "1/3", 0], ["P", "3j", 0.0834, 0.6291, 0], ["P", "3k", 0.2531, 0.0439, 0.5]], "relaxed_in": "r²SCAN", "starting_structure": "a guess, made by putting other elements into another crystal's structure, and relaxing or resizing it with learned potentials"}, "ground_state": {"method": "r²SCAN", "program": "dft", "energy_above_hull_meV_per_atom": 27, "magnetic_order": "ferrimagnetic"}, "notes_on_the_results": {"notes": ["By Löwdin's projections, Mn1's d orbitals hold 5.81 electrons, and dxy + dx²−y² − (dxz + dyz)/2 − dz² is −0.22, with z along the axis of Vzz; Mn2's d orbitals hold 5.85 electrons, and dxy + dx²−y² − (dxz + dyz)/2 − dz² is −0.17, with z along the axis of Vzz; Mn4's d orbitals hold 5.64 electrons, and dxy + dx²−y² − (dxz + dyz)/2 − dz² is −0.12, with z along the axis of Vzz. These counts move charge from anions to cations, so they compare only between sites with like neighbours, and to about 0.03 electron. A positive imbalance makes Vzz more positive, but uneven p orbitals, which aren't counted, often outweigh it.", "At Ca1, Ca2, P1, P2 and P3, a coarser mesh of k-points may change the gradient by up to a quarter, or by 0.04 × 10²¹ V/m² where it is small."]}, "run_times": {"this_property": ["r²SCAN single point with electric field gradients, 2 runs (21 atoms, spin-polarised): 87 s (351 k-points) and 2.2 min (833 k-points) on 16 vCPUs (AMD EPYC).", "r²SCAN single point (21 atoms, 351 k-points, spin-polarised): 1.7 min on 16 vCPUs (AMD EPYC).", "Together these used 87 vCPU-minutes."]}}